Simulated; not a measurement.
{"title": "On α-AlF₃(01-12) with one added AlF₃ unit, one Al atom takes 2 py", "sort": "ligand addition", "process": "A model of a step in thermal atomic layer etching. Materials and reagents are varied systematically, so this pair needn't be a known or workable etch.", "surface": "α-AlF₃(01-12) with one added AlF₃ unit. The reacting atom is the added Al. It starts with 5 F as neighbours, of which 1 F is terminal.", "notation": "Each energy is that of its equation's right side less the left, so it's negative where energy is released. What isn't in square brackets is a gas. py is pyridine.", "series": [{"series": "On fluorides and fluorinated surfaces, a metal atom takes 2 py", "what_changes": "the surface", "here": "α-AlF₃(01-12) with one added AlF₃ unit"}, {"series": "On surfaces of AlF₃, a metal atom takes 2 py", "what_changes": "the face or the site", "here": "α-AlF₃(01-12) with one added AlF₃ unit"}, {"series": "On α-AlF₃(01-12) with one added AlF₃ unit, one Al atom takes 2 of a neutral base", "what_changes": "the ligand", "here": "py"}, {"series": "On α-AlF₃(01-12) with one added AlF₃ unit, one Al atom takes one py after another", "what_changes": "their number", "here": 2}], "method": {"slab": "The slab was cut from the crystal, at r²SCAN+rVV10's lattice, as a stoichiometric and nonpolar one whose ending the learned potential PET-MAD chose. Both its sides were relaxed in r²SCAN+rVV10 before its lowest atoms were held. One formula unit was then put on top, in the lowest place that the potential found, as a model of a rough surface. For this record DFT relaxed all but the 56 held atoms of the slab's 196 (Al₄₉F₁₄₇), in a periodic cell of 13.87 by 13.87 Å at 88° (1.92 nm²) that is 32.5 Å high.", "dft": "Plane-wave PAW DFT in our DFT code, with a cutoff of 570 eV (around which the plane waves fade out), the Γ point alone, Gaussian smearing of 0.02 eV and a dipole correction. Each gas is one molecule in a box, at the same cutoff. Structures were converged on r²SCAN+rVV10's own forces, to 0.03 eV/Å unless a doubt says otherwise, by our optimiser, in which a learned potential only chooses the next point. Each energy is then a single point with a search for lower electronic states, magnetic ones included. The values in HSE06-D3(BJ), rev-vdW-DF2, RPBE and ωB97M-V are such single points on r²SCAN+rVV10's structures, and not those methods' own minima or saddles. RPBE has no dispersion term, so can put a state that dispersion binds, as it does a large adsorbed molecule, far too high.", "search": "Each changed surface was searched with the potential PET-MAD-S 1.6, learned from r²SCAN without spin, with D3(BJ) added, in 192 to 576 relaxations from random starts, short hot dynamics, ligands placed anew and hops of anions. Only forms in which every ligand is whole and bonded to the reacting atom, and no other metal atom has moved by over 1.6 Å, were counted. Those counts include a deeper search, from new starts and with more moves of anions, for the surface with 2 py on its Al atom and the surface without its Al atom and 3 F. The vacancy was also searched without the limit on moves, which gained 0.1 eV at most. Molecules' shapes and spins were searched with the learned potential OrbMol-v2. DFT relaxed the lowest one or few of each, and its own lowest is given. A lower form may exist.", "crystal": "The bulk crystal is AlF₃ in the space group R-3c, relaxed in r²SCAN+rVV10, with a 5×5×5 mesh of k-points."}, "known_errors": ["This sort of step hasn't been checked against measurements on surfaces.", "A search with twice the effort and another seed led DFT to a form of one of the changed surfaces over 0.1 eV lower in 11 of 46 repeated cases (by up to 1.33 eV). Those repeats were made without any deeper search. On halides, slabs with 1.5 to 2.1 times the atoms changed 12 cases' energies by 0.076 eV on average (2.1% of their mean size), and by at most 0.22. VASP, on the same structures and where it found the same total moments, changed 26 cases' energies by 0.035 eV on average (1.3% of their mean size), and by at most 0.18. A finer k-mesh changed 24 cases' energies by 0.007 eV on average (0.2% of their mean size), and by at most 0.08.", "With two or more ligands on the atom, one search alone can miss a far lower form. ", "Molecules and crystals passed our check of the changes between like cases, against measured or tabulated enthalpies, which include the vibrations that these energies lack. r²SCAN+rVV10's mean errors, with their shares of the enthalpies' mean size, were 0.17 eV (5%) for 19 sublimations of halides, 0.10 eV (9%) for 13 gaseous dimers and adducts, 0.31 eV (33%) for 9 gas reactions that each exchange two to four F for Cl (half of it from InF₃ alone) and 0.33 eV (35%) for 4 reactions that form gaseous acetylacetonates. In the first two groups its values mostly lie above the enthalpies. On r²SCAN+rVV10's structures the four shares were 4, 8, 50 and 52% in HSE06-D3(BJ); 11, 10, 39 and 46% in rev-vdW-DF2; 43, 42, 41 and 53% in RPBE; 4, 5, 35 and 24% in ωB97M-V.", "Energies are electronic ones, extrapolated to no smearing, with no zero-point, thermal or entropy terms and no spin–orbit coupling. They hold for this slab and coverage, and the slab's size wasn't varied for this case.", "These are differences between minima. No barrier was calculated, nor any decomposition of the ligands, and each gas is the one written molecule, though some would condense or form larger ones."], "doubts": ["Some of these results are doubtful; see the notes after them."], "values": [{"quantity": "energy to take up the last ligand", "definition": "[the surface with 1 py on its Al atom] + pyridine → [the surface with 2 py on its Al atom]", "eV": {"r²SCAN+rVV10": -1.79, "HSE06-D3(BJ)": -1.93, "rev-vdW-DF2": -1.75, "ωB97M-V": -1.81}}, {"quantity": "energy for the atom to leave with its ligands", "definition": "[the surface with 2 py on its Al atom] → [the surface without its Al atom and 3 F] + AlF₃(py)₂", "eV": {"r²SCAN+rVV10": 3.82, "HSE06-D3(BJ)": 3.52, "rev-vdW-DF2": 3.21, "ωB97M-V": 3.75}}, {"quantity": "energy for the atom to leave as its plain halide", "definition": "[the starting surface] → [the surface without its Al atom and 3 F] + AlF₃", "eV": {"r²SCAN+rVV10": 3.51, "HSE06-D3(BJ)": 3.19, "rev-vdW-DF2": 2.85, "RPBE": 1.82, "ωB97M-V": 3.32}, "agreement": "The 4 methods with dispersion agree on the sign, and span 0.66 eV, or 19% of r²SCAN+rVV10's value. RPBE, without dispersion, has the same sign as r²SCAN+rVV10."}, {"quantity": "energy of the whole removal from this site", "definition": "[the starting surface] + 2 pyridine → [the surface without its Al atom and 3 F] + AlF₃(py)₂", "eV": {"r²SCAN+rVV10": 0.61, "HSE06-D3(BJ)": 0.46, "rev-vdW-DF2": 0.25, "RPBE": -0.12, "ωB97M-V": 0.54}, "agreement": "The 4 methods with dispersion agree on the sign, and span 0.36 eV, or 59% of r²SCAN+rVV10's value. RPBE, without dispersion, has the opposite sign to r²SCAN+rVV10."}, {"quantity": "energy of the whole removal from the bulk crystal", "definition": "[one Al atom's share of the bulk crystal] + 2 pyridine → AlF₃(py)₂", "eV": {"r²SCAN+rVV10": 0.53, "HSE06-D3(BJ)": 0.4, "rev-vdW-DF2": 0.23, "RPBE": -0.12, "ωB97M-V": 0.48}, "agreement": "The 4 methods with dispersion agree on the sign, and span 0.30 eV, or 57% of r²SCAN+rVV10's value. RPBE, without dispersion, has the opposite sign to r²SCAN+rVV10."}], "notes": ["In the search for the surface with 1 py on its Al atom, the learned potential met a form 0.85 eV below its own lowest, in which a ligand was no longer bonded to the reacting atom, and which DFT didn't calculate. That form was passed over, so the state may be metastable.", "In the search for the surface with 2 py on its Al atom, the learned potential met a form 0.26 eV below its own lowest, in which a ligand was no longer bonded to the reacting atom, and which DFT didn't calculate. That form was passed over, so the state may be metastable.", "With 2 py, 1 of the surface's own F has gone to a new site, and that state's energy includes this, on which the methods can differ much."], "states": {"about": "All of these are r²SCAN+rVV10's, unless a key names another method. An atom's number is its place in the cell, and a bonded neighbour is any atom within about 1.3 times the sum of the covalent radii. A slab's gap and edges are those of the whole thin slab at its k-points, surface states and underside included, so they aren't the material's own. Where a molecule has no bound empty level, its LUMO is a state of its box. The dipole is the whole cell's, and is positive where its positive end is on top. Numbers differ from state to state. Positions are those of the reacting atom, its ligands and their bonded neighbours, or of the atoms around a vacancy, with the vacuum along +z.", "each": [{"state": "the starting surface", "formula": "Al₄₉F₁₄₇", "bonded_neighbours_Å": {"Al193": "F195 1.63, F181 1.83, F196 1.84, F194 1.84, F183 1.85"}, "bonds_that_tie_it_to_the_surface_Å": {"Al193": [1.83, 1.84, 1.84, 1.85]}, "bader_charges_e": {"Al193": 2.64}, "gap_eV": {"r²SCAN+rVV10": 6.67, "HSE06-D3(BJ)": 8.11}, "band_edges_from_the_vacuum_eV": {"r²SCAN+rVV10": {"highest_filled": -9.94, "lowest_empty": -3.27}, "HSE06-D3(BJ)": {"highest_filled": -11.13, "lowest_empty": -3.02}}, "dipole_e_Å": 0.18, "positions_Å": "F181 3.50 0.83 16.38; F183 1.04 3.36 16.57; Al193 2.30 2.06 16.99; F194 1.07 0.82 16.41; F195 2.34 2.02 18.61; F196 3.59 3.25 16.41"}, {"state": "the surface with 1 py on its Al atom", "formula": "Al₄₉C₅H₅NF₁₄₇", "other_starts_relaxed_by_dft_lie_higher_by_eV": [0.05, 0.18, 0.58], "bonded_neighbours_Å": {"Al193": "F183 1.83, F174 1.84, F181 1.85, F194 1.85, F196 1.86, N197 1.94"}, "bonds_that_tie_it_to_the_surface_Å": {"Al193": [1.83, 1.84, 1.85, 1.85, 1.86]}, "ligands'_bonds_to_metal_atoms_Å": ["py: N197–Al193 1.94"], "rise_from_its_starting_place_Å": -0.49, "bader_charges_e": {"Al193": 2.63, "N197": -1.48, "sum over the ligands": 0.09}, "gap_eV": {"r²SCAN+rVV10": 4.58, "HSE06-D3(BJ)": 5.65}, "dipole_e_Å": 2.53}, {"state": "the surface with 2 py on its Al atom", "formula": "Al₄₉C₁₀H₁₀N₂F₁₄₇", "other_starts_relaxed_by_dft_lie_higher_by_eV": [0.06, 0.14, 0.15], "bonded_neighbours_Å": {"Al193": "F195 1.67, F194 1.77, F181 1.86, N208 1.96, N197 1.98"}, "bonds_that_tie_it_to_the_surface_Å": {"Al193": [1.77, 1.86]}, "ligands'_bonds_to_metal_atoms_Å": ["py: N197–Al193 1.98", "py: N208–Al193 1.96"], "rise_from_its_starting_place_Å": 0.76, "bader_charges_e": {"Al193": 2.6, "N197": -1.49, "N208": -1.5, "sum over the ligands": 0.17}, "gap_eV": {"r²SCAN+rVV10": 4.59, "HSE06-D3(BJ)": 5.45}, "band_edges_from_the_vacuum_eV": {"r²SCAN+rVV10": {"highest_filled": -7.74, "lowest_empty": -3.14}, "HSE06-D3(BJ)": {"highest_filled": -8.21, "lowest_empty": -2.76}}, "dipole_e_Å": 1.75, "positions_Å": "F181 3.52 0.60 16.47; Al193 2.16 0.55 17.74; F194 1.00 0.27 16.43; F195 1.06 0.61 19.01; N197 2.74 2.42 18.05; C198 3.98 2.91 17.79; C199 4.26 4.25 17.80; C200 3.22 5.16 18.06; C201 1.97 4.66 18.35; C202 1.76 3.29 18.36; H203 4.75 2.18 17.57; H204 5.27 4.58 17.59; H205 3.39 6.22 17.97; H206 1.13 5.32 18.51; H207 0.79 2.87 18.57; N208 2.77 -1.26 18.16; C209 1.79 -2.10 18.54; C210 1.99 -3.46 18.69; C211 3.26 -3.98 18.47; C212 4.28 -3.12 18.09; C213 4.00 -1.77 17.94; H214 0.82 -1.65 18.70; H215 1.16 -4.10 18.95; H216 3.44 -5.04 18.55; H217 5.29 -3.46 17.90; H218 4.77 -1.08 17.63"}, {"state": "pyridine", "formula": "C₅H₅N", "bader_charges_e": {"N1": -1.24}}, {"state": "the surface without its Al atom and 3 F", "formula": "Al₄₈F₁₄₄", "bonded_neighbours_Å": {"F180": "Al35 1.66", "F192": "Al45 1.66", "Al45": "F192 1.66, F173 1.84, F169 1.84, F182 1.85, F174 1.86, F168 1.90", "Al34": "F150 1.73, F173 1.76, F149 1.76, F148 1.76, F152 1.76", "Al47": "F146 1.73, F65 1.75, F169 1.76, F145 1.76, F175 1.76", "F182": "Al16 1.76, Al45 1.85", "Al16": "F101 1.73, F102 1.75, F100 1.76, F182 1.76, F103 1.76"}, "gap_eV": {"r²SCAN+rVV10": 6.76, "HSE06-D3(BJ)": 8.2}, "dipole_e_Å": 0.0, "positions_Å": "Al16 -2.95 3.88 14.53; Al34 3.98 3.88 14.53; Al45 0.55 3.86 14.92; Al47 0.38 0.41 14.53; F180 3.59 0.81 16.50; F182 -1.21 4.09 14.41; F192 0.24 4.27 16.49"}, {"state": "AlF₃(py)₂", "formula": "AlC₁₀H₁₀N₂F₃", "bonded_neighbours_Å": {"Al1": "F2 1.69, F3 1.69, F4 1.69, N5 2.07, N16 2.07"}, "bader_charges_e": {"Al1": 2.6, "F2": -0.89, "F3": -0.89, "F4": -0.89, "N5": -1.39, "N16": -1.39}, "homo_lumo_gap_eV": {"r²SCAN+rVV10": 5.01, "HSE06-D3(BJ)": 5.8}, "positions_Å": "Al1 8.05 10.78 10.79; F2 8.32 9.63 9.57; F3 6.45 11.01 11.28; F4 9.33 11.65 11.48; N5 7.84 12.26 9.35; C6 7.29 11.96 8.17; C7 7.04 12.93 7.21; C8 7.38 14.25 7.48; C9 7.95 14.55 8.71; C10 8.17 13.53 9.62; H11 7.06 10.92 8.01; H12 6.60 12.64 6.27; H13 7.20 15.02 6.75; H14 8.23 15.56 8.96; H15 8.62 13.70 10.59; N16 8.29 9.32 12.23; C17 9.49 9.09 12.80; C18 9.69 8.06 13.70; C19 8.63 7.24 14.03; C20 7.39 7.48 13.45; C21 7.26 8.53 12.55; H22 10.27 9.78 12.51; H23 10.67 7.92 14.13; H24 8.76 6.43 14.74; H25 6.53 6.86 13.68; H26 6.32 8.77 12.08"}, {"state": "AlF₃", "formula": "AlF₃", "bonded_neighbours_Å": {"Al1": "F4 1.63, F3 1.63, F2 1.63"}, "bader_charges_e": {"Al1": 2.6, "F4": -0.87}}]}, "notes_on_the_results": {"doubts": ["In the surface with 2 py on its Al atom the ligands come within 2.7 Å of their periodic images, so its energy is that of a crowded layer."]}, "run_times": ["r²SCAN+rVV10 relaxation in our DFT code, with the learned potential PET-MAD choosing the steps, 11 runs (192 to 218 atoms): 92 to 227 s each on 16 vCPUs (AMD EPYC, Intel Xeon).", "r²SCAN+rVV10 single point in our DFT code, with a search for lower electronic states, 11 runs (192 to 218 atoms): 101 to 584 s each on 16 vCPUs (AMD EPYC, Intel Xeon).", "search for low forms with the learned potential PET-MAD and D3(BJ), 7 runs (192 to 218 atoms): 2,629 to 10,268 s each on 16 vCPUs (AMD EPYC, Intel Xeon).", "search for low forms with the learned potential PET-MAD and D3(BJ) (196 atoms): 4,768 s on 32 vCPUs (AMD EPYC).", "rev-vdW-DF2 single point in our DFT code, with a search for lower electronic states, 5 runs (192 to 218 atoms): 75 to 141 s each on 16 vCPUs (AMD EPYC, Intel Xeon).", "RPBE single point in our DFT code, with a search for lower electronic states, 5 runs (192 to 218 atoms): 63 to 157 s each on 16 vCPUs (AMD EPYC, Intel Xeon).", "HSE06-D3(BJ) single point in our DFT code, with a search for lower electronic states, 2 runs (196 to 207 atoms): 17 to 26 s each on one H200.", "ωB97M-V single point in our DFT code, with a search for lower electronic states, 2 runs (196 to 207 atoms): 52 to 62 s each on one H200.", "HSE06-D3(BJ) single point in our DFT code, with a search for lower electronic states, 3 runs (192 to 218 atoms): 418 to 485 s each on 16 vCPUs (AMD EPYC).", "a run of our DFT code that needed more memory (218 atoms): 989 s on 16 vCPUs (AMD EPYC).", "ωB97M-V single point in our DFT code, with a search for lower electronic states (218 atoms): 3,646 s on 32 vCPUs (Intel Xeon).", "search for a molecule's low forms with the learned potential OrbMol-v2, 3 runs (4 to 26 atoms): 21 to 144 s each on 8 vCPUs (AMD EPYC, Intel Xeon).", "r²SCAN+rVV10 relaxation of a molecule in our DFT code, with the learned potential OrbMol-v2 choosing the steps, 3 runs (4 to 26 atoms): 13 to 208 s each on 16 vCPUs (AMD EPYC).", "r²SCAN+rVV10 single point of a molecule in our DFT code, with a search for lower electronic states, 2 runs (4 to 11 atoms): 29 to 74 s each on 8 vCPUs (AMD EPYC).", "rev-vdW-DF2 single point of a molecule in our DFT code, with a search for lower electronic states, 2 runs (4 to 11 atoms): 18 to 30 s each on 8 vCPUs (AMD EPYC).", "RPBE single point of a molecule in our DFT code, with a search for lower electronic states, 2 runs (4 to 11 atoms): 10 to 16 s each on 8 vCPUs (AMD EPYC).", "HSE06-D3(BJ) single point of a molecule in our DFT code, with a search for lower electronic states, 2 runs (4 to 11 atoms): 20 to 37 s each on 8 vCPUs (AMD EPYC).", "ωB97M-V single point of a molecule in our DFT code, with a search for lower electronic states, 2 runs (4 to 11 atoms): 63 to 92 s each on 8 vCPUs (AMD EPYC).", "ωB97M-V single point in our DFT code, with a search for lower electronic states, 2 runs (192 atoms): 1,727 to 2,219 s each on 16 vCPUs (AMD EPYC).", "r²SCAN+rVV10 single point of a molecule in our DFT code, with a search for lower electronic states (26 atoms): 114 s on 16 vCPUs (AMD EPYC).", "rev-vdW-DF2 single point of a molecule in our DFT code, with a search for lower electronic states (26 atoms): 95 s on 16 vCPUs (Intel Xeon).", "RPBE single point of a molecule in our DFT code, with a search for lower electronic states (26 atoms): 48 s on 16 vCPUs (Intel Xeon).", "HSE06-D3(BJ) single point of a molecule in our DFT code, with a search for lower electronic states (26 atoms): 11 s on one H200.", "ωB97M-V single point of a molecule in our DFT code, with a search for lower electronic states (26 atoms): 22 s on one H200.", "r²SCAN+rVV10 single point of the bulk crystal in our DFT code, with a search for lower electronic states (8 atoms): 4 s on 16 vCPUs (AMD EPYC).", "rev-vdW-DF2 single point of the bulk crystal in our DFT code, with a search for lower electronic states (8 atoms): 4 s on 16 vCPUs (AMD EPYC).", "RPBE single point of the bulk crystal in our DFT code, with a search for lower electronic states (8 atoms): 3 s on 16 vCPUs (AMD EPYC).", "HSE06-D3(BJ) single point of the bulk crystal in our DFT code, with a search for lower electronic states (8 atoms): 42 s on 16 vCPUs (AMD EPYC).", "ωB97M-V single point of the bulk crystal in our DFT code, with a search for lower electronic states (8 atoms): 23 s on one H200."]}